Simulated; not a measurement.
{"film": "amorphous In–Ga–Zn oxide (In:Ga:Zn = 1:4:1)", "defect": "one added H", "method": "Plane-wave PAW DFT in VASP 6.6.1, with the potentials In_d, Ga_d_GW, Zn, O and H, at 450 eV, in a periodic amorphous cell of about 72 metal atoms, made self-consistent at the one k-point (¼, ¼, ¼). Each run begins with a rough one in PBEsol, which in a charged cell gives a BRMIX warning, as it starts from neutral atoms. Every run is a single point at a structure that r²SCAN relaxed in our DFT code, in a cell that a learned potential had quenched. A defect's structure is a minimum from a search about one site. It needn't be the lowest there, nor its charge the stable one. The cell has one defect for about 100 O, and a uniform background cancels any charge. Its O are matched to the perfect film's by the least movement, which also names any vacant site, and a distance from the defect is from the nearest of that site and its H. r²SCAN and LAK are meta-GGAs, and HSE06 is a screened hybrid. A quadrupole coupling, as NMR sees it, is C_Q = eQV_zz/h, where V_zz is the largest principal value in size of the electric field gradient at the nucleus, with the atoms at rest and no spin. η is that tensor's asymmetry, from 0 to 1, and near 1 the sign of C_Q means little. Q is 2.85783 for ²H, −25.58 for ¹⁷O, 772 for ¹¹⁵In, 107 for ⁷¹Ga and 122 for ⁶⁷Zn, in mb (Pyykkö, Mol. Phys. 116, 1328, 2018), the last good to 8%. The cores are frozen, so their polarisation is left out. The atoms described are any H, any hydroxyl's O, the nearest metal to any H on metal and, where electrons are trapped, the nearby metal or pair of metals whose spheres gain most s electrons in r²SCAN. Beside an H, those must also match the metals that hold the electrons in our DFT code. If that leaves no O or no metal, the most changed one is added, which is that within 4 Å whose 1s level the defect moves most, up or down. In, Ga and Zn count as bonded to O within 2.65, 2.35 and 2.5 Å, and to H within 2.45, 2.2 and 2.25, and H to O within 1.3.", "film's_making": "The film is modelled by 8 cubic, periodic and stoichiometric cells of 174 atoms, with no surface and no hydrogen of their own. A learned potential cooled each from a melt, at 10 K/ps from 1,900 to 700 K, at no pressure. r²SCAN relaxed the cells to zero pressure, though a cube keeps a shear stress of about 1 GPa, and aged them: it put a vacancy (neutral, and +2) or a proton at each O, or a hydride beside each metal atom, relaxed, undid that and relaxed again, and kept any form that was over 0.04 eV lower with no O–O or metal–metal bond. A wider search can still find lower ones. A sputtered or ALD film isn't made so, and its structure may differ.", "known_errors": "Against PySCF's r²SCAN with all electrons in 11 small molecules, the gradients at In, Ga and Zn were on average 10 to 12% too small with the usual potentials, and 2 to 4% with semicore ones, which free the next s and p shells. With either they were about 4% too small at O, and 3% too large at H. In four cells of amorphous InGaZnO₄, semicore potentials raised In's by 10%, Ga's by 9% and Zn's by 4%. No value here is corrected for that. In five defects' cells with the usual potentials, a cutoff of 600 eV or four k-points moved an element's in r²SCAN by under 1% on average. No larger cell was tried, and no second code has repeated a film.", "lab_check": "Against seven measured couplings of Zn, Ga and O in crystalline oxides and hydroxides, r²SCAN's median miss was 20%, which misses our bar of 15%, LAK's 20% and HSE06's 18%. r²SCAN's were 20 to 26% too small at three Ga, 43% at the one Zn, and up to 17% too large at three O. With semicore potentials, which we tried afterwards, its median miss was 18%. We found none at In or H, or in a film.", "series": "Quadrupole couplings: added H atoms in amorphous In–Ga–Zn oxide (In:Ga:Zn = 1:4:1)", "cell": {"name": "cell 8, site 82", "atoms_with_no_defect": "In12 Ga48 Zn12 O102", "side_Å": 12.8, "film's_density_g/cm³": 5.53}, "charge": "+1", "hydrogen_is": "a hydroxyl", "atoms_within_4_Å_of_the_defect_or_described_below,_by_their_numbers_in_this_cell,_xyz_in_Å": "H 174: 0.00 0.00 0.00; O 82: 0.00 0.97 -0.24; O 93: -0.03 -1.29 0.95; Ga 33: -1.52 1.53 0.91; Ga 59: 1.72 1.58 0.37; Ga 35: 1.74 -1.28 1.67; O 128: -0.43 1.32 2.41; O 121: 2.33 -0.70 -1.40; O 168: 2.52 0.33 1.43; Ga 37: -0.84 -0.69 2.82; Ga 25: -0.62 -2.94 0.37; O 106: -2.18 -1.54 -1.60; Ga 16: 1.63 0.74 -2.58; O 90: -2.44 -0.01 2.09; O 88: 2.39 1.96 -1.29; O 136: -3.07 1.48 -0.10; O 84: -1.96 0.80 -2.69; Ga 26: -3.20 0.09 -1.35; Zn 69: 1.47 -2.32 -2.16; O 133: -0.97 3.42 0.68; O 137: 0.16 -3.46 -1.21; O 108: 0.85 -0.80 -3.47; O 139: 0.88 -1.24 3.34; In 2: -1.23 -1.08 -3.41; O 153: 0.51 2.13 -3.24; O 105: 1.91 3.03 1.57", "nuclei": [{"nucleus": "²H of atom 174", "is": "a hydroxyl's H", "neighbours_(and_how_many_O_each_metal_has)": "nearest O at 1.003 and 1.60 Å; its O has Ga at 1.93 Å (4 O), Ga at 1.98 Å (5 O)", "C_Q_MHz": {"r²SCAN": 0.185, "LAK": 0.183, "HSE06": 0.186}, "η": {"r²SCAN": 0.1, "LAK": 0.1, "HSE06": 0.1}}, {"nucleus": "¹⁷O of atom 82", "is": "a hydroxyl's O", "neighbours_(and_how_many_O_each_metal_has)": "Ga at 1.93 Å (4 O), Ga at 1.98 Å (5 O); H at 1.003 Å", "from_the_defect_Å": 1.0, "in_the_perfect_film": "Ga at 1.84 Å (4 O), Ga at 1.87 Å (4 O), Ga at 2.13 Å (6 O)", "moved_from_there_Å": 0.52, "in_the_perfect_film_in_r²SCAN": {"C_Q_MHz": 6.03, "η": 0.38}, "C_Q_MHz": {"r²SCAN": 5.03, "LAK": 5.0, "HSE06": 5.1}, "η": {"r²SCAN": 0.52, "LAK": 0.62, "HSE06": 0.51}}, {"nucleus": "⁷¹Ga of atom 59", "is": "the most changed metal within 4 Å", "neighbours": "O at 1.82, 1.82, 1.89 and 1.93 Å; nearest metal Ga at 2.99 Å", "from_the_defect_Å": 2.37, "in_the_perfect_film": "O at 1.83, 1.85, 1.87 and 1.91 Å; nearest metal Ga at 2.80 Å", "moved_from_there_Å": 0.2, "in_the_perfect_film_in_r²SCAN": {"C_Q_MHz": -20.1, "η": 0.3}, "C_Q_MHz": {"r²SCAN": -19.3, "LAK": -19.4, "HSE06": -20.0}, "η": {"r²SCAN": 0.51, "LAK": 0.51, "HSE06": 0.52}}], "other_atoms_within_4_Å": {"columns": "the atom (and its neighbours), its distance from the defect in Å, C_Q in MHz in the perfect film in r²SCAN, the same here in r²SCAN, LAK and HSE06, and η here in r²SCAN", "rows": ["O 93 (Ga3) 1.60 4.95 3.38 3.23 3.47 0.60", "Ga 33 (5 O, was 4 O) 2.34 24.1 -32.5 -32.9 -33.7 0.50", "Ga 35 (4 O) 2.73 20.3 21.6 21.6 22.4 0.49", "O 128 (Ga3) 2.78 5.12 4.28 4.07 4.42 0.47", "O 121 (Ga2Zn) 2.81 3.74 3.92 3.78 4.00 0.55", "O 168 (InGa2) 2.91 5.20 5.40 5.05 5.59 0.33", "Ga 37 (6 O) 3.02 -26.1 -25.0 -25.4 -25.9 0.12", "Ga 25 (4 O) 3.02 11.8 12.0 12.2 12.5 0.73", "O 106 (InGa2) 3.11 3.29 2.99 2.71 3.23 0.71", "Ga 16 (5 O, was 6 O) 3.14 26.1 21.2 21.4 21.8 0.21", "O 90 (Ga3Zn, was Ga2Zn) 3.21 5.34 -3.42 -3.25 -3.58 0.33", "O 88 (Ga3) 3.34 4.04 5.00 4.67 5.17 0.19", "O 136 (Ga3) 3.41 6.70 6.42 6.12 6.57 0.17", "O 84 (InGa2) 3.42 5.50 5.57 5.22 5.75 0.58", "Ga 26 (5 O) 3.48 -13.3 -10.6 -10.7 -11.1 0.49", "Zn 69 (4 O) 3.50 -21.4 -20.9 -21.2 -21.8 0.59", "O 133 (Ga3) 3.62 4.70 4.71 4.47 4.87 0.27", "O 137 (GaZn3) 3.67 -3.37 3.42 3.28 -3.57 0.99", "O 108 (In2GaZn) 3.67 2.04 -2.32 -2.10 -2.54 0.88", "O 139 (Ga3) 3.67 4.82 4.83 4.59 4.98 0.34", "In 2 (5 O) 3.79 120 118 116 126 0.86", "O 153 (Ga2Zn) 3.91 3.88 4.37 4.07 4.55 0.82", "O 105 (In2Ga2) 3.91 3.81 4.09 3.94 4.16 0.29"]}, "run_times": ["r²SCAN ground state, with core levels and field gradients, in VASP, 2 runs (174 to 175 atoms): 690 to 799 s each on 16 vCPUs (AMD EPYC, Intel Xeon).", "LAK ground state, with core levels and field gradients, in VASP (175 atoms): 918 s on 16 vCPUs (AMD EPYC).", "HSE06 ground state, with core levels and field gradients, in VASP (175 atoms): 2,606 s on 16 vCPUs (AMD EPYC)."]}